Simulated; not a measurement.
{"formula": "Ag2SnGeS4", "space_group": "Pmn2_1", "property": "Mössbauer parameters", "of": {"nucleus": "119Sn"}, "method": {"name": "r²SCAN", "program": "dft", "known_error": "In our tests its isomer shifts missed 27 measured ones by 0.12 mm/s on average, and its splittings were typically a quarter off, and too large for tin(II)."}, "notes": ["The parameters are for atoms at rest. Velocities are for the γ ray of 23.87 keV. The splitting has the sign of eQVzz, for the excited level's tabulated quadrupole moment Q of −132 mb (Stone, IAEA, INDC(NDS)-0833, 2021).", "The isomer shift is against CaSnO₃ or SnO₂, from the density at the nucleus by a straight line that is fitted to the measured shifts of 27 sites. How well it ranks similar crystals hasn't been tested.", "Spin–orbit coupling is left out, which can move the gradients at and beside Sn. In our tests it moved some heavy elements' by next to nothing, and Bi's in Bi₂Se₃ by over half.", "The remaining notes are on the crystal's structure and ground state.", "r²SCAN puts Cu's and Ag's filled d levels too high, so such a compound's gap is typically 0.6 to 1.1 eV too narrow, and can close."], "structure": {"cell": {"a": 9.177, "b": 6.549, "c": 6.229}, "sites": [["Ag", "4b", 0.2464, 0.2007, 0], ["Sn", "2a", 0, 0.7357, 0.0324], ["Ge", "2a", 0, 0.3385, 0.4964], ["S", "2a", 0, 0.347, 0.1324], ["S", "2a", 0, 0.663, 0.6123], ["S", "4b", 0.2037, 0.1863, 0.5945]], "relaxed_in": "r²SCAN", "starting_structure": "a calculated one from the Alexandria database"}, "values": {"sites": {"Sn": {"isomer_shift_mm_per_s": 3.5, "quadrupole_splitting_mm_per_s": 0.91, "Vzz_1e21_V_per_m2": -10.9, "asymmetry": 0.0, "Vzz_axis": "at 29° to its shortest bond (to S)"}}}, "ground_state": {"method": "r²SCAN", "program": "dft", "energy_above_hull_meV_per_atom": 11, "magnetic_order": "none"}, "notes_on_the_results": {"notes": ["By Löwdin's projections, Sn's valence shell holds 1.81 s and 1.70 p electrons, of which the p orbital along the axis of Vzz holds 0.65 electrons, and the two across it 0.53 each on average. These counts move charge from anions to cations, so they compare only between sites with like neighbours, and to about 0.03 electron. In our tests an imbalance of under 0.2 electron followed the gradient poorly. In a few test crystals an s electron was worth about +3.6 mm/s of shift, and a p electron −0.4."]}, "run_times": {"this_property": ["r²SCAN single point with electric field gradients (16 atoms, 96 k-points): 28 s on 4 vCPUs (AMD EPYC).", "r²SCAN single point (16 atoms, 96 k-points): 38 s on 4 vCPUs (AMD EPYC).", "Together these used 4.4 vCPU-minutes."]}}